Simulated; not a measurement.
{"formula": "La6Bi2TeSe3", "space_group": "C2/m", "property": "band gap", "method": {"name": "HSE06, without phonons or spin–orbit coupling, but for the values that name the coupling", "program": "dft", "known_error": "In our tests HSE06 closed several narrow gaps, of up to 0.3 eV, and an optical one of 0.75 eV. A zero can also be false where the real crystal has a lower symmetry."}, "notes": ["The calculation keeps the crystal's symmetry, so it could miss a gap that needs orbitals or charges to order, or atoms to pair."], "values": {"band_gap_eV": 0.0, "band_gap_with_spin_orbit_eV": 0.0}, "structure": {"cell": {"a": 19.511, "b": 4.471, "c": 8.956, "beta": 103.45}, "sites": [["La", "4i", 0.1626, 0, 0.594], ["La", "4i", 0.1714, 0, 0.073], ["La", "4i", 0.4952, 0, 0.2633], ["Bi", "4i", 0.3342, 0, 0.668], ["Te", "2a", 0, 0, 0], ["Se", "2c", 0, 0, 0.5], ["Se", "4i", 0.333, 0, 0.1656]], "relaxed_in": "r²SCAN+rVV10", "starting_structure": "a calculated one from the Alexandria database"}, "ground_state": {"method": "r²SCAN+rVV10", "program": "dft", "energy_above_hull_meV_per_atom": 26, "band_gap_eV": 0.0, "band_gap_with_spin_orbit_eV": 0.0, "magnetic_order": "none"}, "notes_on_the_results": {"notes": ["When HSE06 is made self-consistent with spin–orbit coupling, there is still no gap."]}, "run_times": {"this_property": ["HSE06 single point with band energies (12 atoms, 36 k-points, bands at 11 k-points): 86 s on 16 vCPUs (Intel Xeon).", "r²SCAN+SOC single point with band energies (12 atoms, 80 k-points, with a search for the band edges over many further k-points): 86 s on 16 vCPUs (AMD EPYC).", "HSE06+SOC single point with band energies (12 atoms, 36 k-points, bands at 5 k-points): 4.0 min on 32 vCPUs (Intel Xeon).", "r²SCAN single point (12 atoms, 24 k-points): 14 s on 4 vCPUs (Intel Xeon).", "r²SCAN single point (12 atoms, 270 k-points): 24 s on 16 vCPUs (Intel Xeon).", "r²SCAN single point with band energies (12 atoms, 135 k-points, bands at 196 k-points): 18 s on 16 vCPUs (AMD EPYC).", "Together these used 3.1 vCPU-hours."]}}